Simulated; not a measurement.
{"formula": "Al2Si4O11", "space_group": "P-1", "property": "point defect", "of": {"defect": "N on O's site", "site": ["O", "2i", 0.3998, 0.1813, 0.6319]}, "method": {"name": "r²SCAN+rVV10 supercell at one k-point, searched from several starting structures in PBEsol, relaxed in VASP, given its energies by single points in our DFT code, corrected for its size, and set against HSE06's band edges", "program": "VASP 6.6.1 for the supercells' structures, with our DFT code for their energies, our DFT code for the band edges and the permittivity, and pydefect 0.10.1 for the correction", "known_error": "Twenty-four acceptors' levels were 0.26 eV from measured ones on average, and mostly too deep; formation energies were 0.5 eV off for Schottky and Frenkel pairs, nearly all in halides, and a like calculation of neutral oxygen vacancies was 0.8 eV off. All those tests but the oxygen vacancies' had VASP's energies for the supercells, and not our DFT code's. The cells weren't relaxed again in our DFT code, which would usually change the energies only slightly. A capture's relaxation and emission peak are more sensitive to that."}, "notes": ["The remaining notes are on the crystal's structure and ground state.", "The gap in r²SCAN+rVV10 is typically 20 to 30% too narrow, by our tests."], "caution": "Some of these results are doubtful; see the notes after them.", "values": {"host_band_gap_eV": 6.12, "stable_charges": [0, -1], "transition_levels": [{"charges": "0/-1", "above_valence_band_eV": 2.23, "below_conduction_band_eV": 3.89}], "formation_energy_with_fermi_level_at_valence_band_top_eV": {"+1": 3.66, "0": 2.67, "-1": 4.9}, "formation_energy_with_fermi_level_in_mid_gap_eV": 1.84, "growth_for_these_energies": {"favours_the_defect": "most", "chemical_potentials_from_elements_at_0_K_eV": {"N": -1.03, "O": -3.67}, "in_equilibrium_with": ["the phases into which the crystal would decompose, in its place", "N₂ gas at 1000 K and 1 bar", "solid Al₂SiO₅ from the Materials Project", "solid Si₂ON₂ from the Materials Project"]}, "unpaired_electrons": {"0": 1, "-1": 0}, "capture_of_a_carrier": {"charge_before": 0, "captures": "electron", "zero_phonon_line_eV": 3.89, "relaxation_energy_eV": 1.42, "mean_phonon_energy_meV": 99, "huang_rhys_factor": null, "classical_barrier_to_nonradiative_capture_eV": null, "emission_peak_if_radiative_eV": 2.47, "emission_width_at_300_K_eV": 0.9}}, "structure": {"cell": {"a": 5.182, "b": 5.189, "c": 9.364, "alpha": 85.86, "beta": 79.27, "gamma": 61.36}, "sites": [["Al", "2i", 0.1879, 0.1873, -0.0002], ["Si", "2i", 0.2324, 0.5103, 0.7021], ["Si", "2i", 0.4129, 0.137, 0.2993], ["O", "1a", 0, 0, 0], ["O", "2i", 0.0613, 0.2812, 0.3687], ["O", "2i", 0.1163, 0.4895, 0.8749], ["O", "2i", 0.3998, 0.1813, 0.6319], ["O", "2i", 0.461, 0.6432, 0.6755], ["O", "2i", 0.449, 0.0757, 0.1259]], "relaxed_in": "r²SCAN+rVV10", "starting_structure": "a measured one from the Crystallography Open Database"}, "ground_state": {"method": "r²SCAN+rVV10", "program": "our DFT code", "energy_above_hull_meV_per_atom": 56, "magnetic_order": "none"}, "notes_on_the_results": {"notes": ["Charges from +1 to −1 were calculated, in a supercell of 68 atoms whose images lie 10.4 Å apart. There, at one mean-value k-point, away from Γ, VASP relaxed ten defect structures with PBEsol, and then, with r²SCAN+rVV10, the best at each charge that the defect held. A relaxation stops, often at its first step in the second functional, once it is predicted to gain under 4 meV more in the first or 8 meV in the second, and that gain is counted. One that runs out of steps may have up to 50 meV left. The size correction (after Kumagai and Oba) uses a static permittivity of 4.1 to 5.8 by axis. Of three sites it is on the one that is lowest at a charge of −1, by 0.04 and 2.28 eV in PBEsol. Its other charges were started only there, and on another site its levels may differ. Of the six sites that O has, only three were calculated.", "Aligned by the mean electrostatic potential, HSE06's valence-band top lies 0.84 eV below r²SCAN+rVV10's, and its conduction-band bottom 0.44 eV above r²SCAN+rVV10's, whose gap is 4.84 eV with the supercell's settings. Unless it is said below, a deep level stays put while those edges move, so its depth changes by that edge's shift.", "The formation energies and levels are from single points in our DFT code with r²SCAN+rVV10, at the same k-point, on the structures that VASP relaxed: the perfect cell's and the defect's at charges of +1, 0 and −1. The elements' energies are our DFT code's too, as the chemical potentials are. The structures, the spins, the orbitals that decide which states count and the relaxation that follows a capture are VASP's. So are r²SCAN's own gap and band edges above.", "At a charge of −1, it has 2 Si at 1.63 Å, where O had 2 Si at 1.62 Å. At a charge of 0, with one unpaired electron and 82% of the atoms' spin on one N, it has 2 Si at 1.71 Å, where O had 2 Si at 1.62 Å.", "These energies put the crystal 56 meV per atom above its competing phases of other formulas, so it is taken as level with them, which narrows the chemical potentials' range or fixes them.", "At a charge of 0 the defect can capture an electron from the conduction-band bottom, which frees 3.89 eV. The atoms then move, by 1.7 amu^½ Å in mass-weighted distance, and give 1.42 eV to phonons, so the emission peaks at 2.47 eV. Of that relaxation, 0.46 eV is the correction for the cell's size, mostly for the ions' polarisation beyond it. The motion and its forces are only those within the cell. By the forces that set off that motion, the phonons' mean energy is 99 meV. That makes the band 0.88 eV wide at half its height in the cold, and 0.90 eV at 300 K. The classical barrier to capture and the Huang–Rhys factor are too sensitive to the small forces that were left on the initial structure to be given. Any error in HSE06's gap passes into these energies. Stiff modes rule the phonons' mean energy, so a Huang–Rhys factor made from it would be a lower bound. In our tests in GaN, this method's emission peaks were 0.15 to 0.9 eV too low.", "N₂ and O₂ are taken as no richer than at 1000 K and 1 bar, and all else is at 0 K. With the Fermi level less than 1.22 eV below the conduction-band bottom its energy is below zero, so it would form until it had pushed the Fermi level back. No growth is in equilibrium with so unstable a crystal. Its own atoms' chemical potentials are on average 0.06 eV higher than those that are used, and one element's may be several times that, which would shift the formation energies, but not the levels.", "Only the nearest neighbours are listed, so longer bonds may be left out. HSE06 often makes so wide a gap too narrow, by a few tenths of an eV or, in the widest, by over 2 eV, so levels may lie further from one edge or both than is given, and one just inside the true gap may be missed. The edges' error also passes into the formation energies of charged states, and of those with a shallow or localised carrier."]}, "run_times": {"this_property": ["Our DFT code, r²SCAN single point (17 atoms, 60 k-points): 8 s on 4 vCPUs (AMD EPYC).", "Our DFT code, r²SCAN single point (17 atoms, 196 k-points): 7 s on 16 vCPUs (AMD EPYC).", "Our DFT code, r²SCAN single point with band energies, 2 runs (17 atoms): 7 s (60 k-points, bands at 132 k-points) and 7 s (108 k-points, bands at 4 k-points) on 16 vCPUs (AMD EPYC).", "Our DFT code, r²SCAN single point with band energies (17 atoms, 60 k-points, bands at 7 k-points): 7 s on 4 vCPUs (AMD EPYC).", "Our DFT code, HSE06 single point with band energies (17 atoms, 30 k-points, bands at 1 k-point): 54 s on 16 vCPUs (AMD EPYC).", "Our DFT code, r²SCAN DFPT Γ-point phonons, permittivity and Born charges with their ground state (17 atoms, 60 k-points, further k-points of its own for the field's response): 27 s on 16 vCPUs (AMD EPYC).", "pydefect, finite-size charge corrections, 11 runs: 2 to 3 s each on 4 vCPUs (AMD EPYC), summing to 24 s.", "Our DFT code, r²SCAN+rVV10 single point, 4 runs (68 atoms, 1 k-point): from 31 s to 57 s (spin-polarised) on 4 vCPUs (Intel Xeon), summing to 2.6 min.", "Our DFT code, r²SCAN+rVV10 single point with band energies (17 atoms, 108 k-points, bands at 4 k-points): 37 s on 4 vCPUs (Intel Xeon).", "Its runs, timed or not, include those on the perfect crystal, and any on an element, but not those behind its hull of competing phases."]}}